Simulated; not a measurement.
{"formula": "Ga2S3", "space_group": "P6_1", "property": "spontaneous polarisation and its reversal", "method": {"name": "r²SCAN, by the Berry phase along a path from a relaxed non-polar structure, at 0 K", "program": "The DFT code, with our own scripts for that structure, the path, the branch and the barrier", "known_error": "In our tests on 22 ferroelectric phases, the polarisation at 0 K was typically 28% from the one measured at finite temperature and usually too high, by half or more in all five with barriers under 5 meV per atom. At worst it was 6.6 times the measured one in SrBi₂Ta₂O₉ and 3.5 times in Sn₂P₂S₆, or 1.9 and 2.3 times other published values, which we took up only after seeing those misses. No measurement tests the barrier or the field."}, "notes": ["The polarisation is the change from the reference, a non-polar structure halfway to the reversed crystal, on the one branch that the Berry phase follows over 7 points of a path from there to the crystal, which are interpolated and not relaxed. It is the charge that this route carries, and one that moves other atoms, or turns whole molecules, can give another size or the opposite sign.", "The reference was relaxed with its symmetry held, and is given with its own axes, origin and order of sites.", "The shifts of the crystal's sites run from the reference to the crystal, and are measured from the mean of the S atoms.", "The ideal field comes from the path's steepest slope of the energy against the polarisation, with the whole crystal turning over at once. Real crystals switch at far lower fields, by moving the walls between domains, if they don't break down first.", "The remaining notes are on the crystal's structure and ground state.", "The gap in r²SCAN is typically 20 to 30% too narrow, by our tests."], "caution": "Some of these results are doubtful; see the notes after them.", "values": {"spontaneous_polarisation_μC_per_cm2": 62.4, "switching_barrier_upper_bound_meV_per_atom": 116, "polar_well_depth_upper_bound_meV_per_atom": 28.7, "ideal_switching_field_upper_bound_MV_per_cm": 51.8, "its_components_along_the_axes_μC_per_cm2": {"c": -62.5}, "quanta_between_branches_μC_per_cm2": {"c": 44.1}, "shifts_along_the_polarisation_Å": {"Ga1": 1.21, "Ga2": 0.29, "S1": 0.02, "S2": 0.28, "S3": -0.3}, "reference_band_gap_eV": 2.41, "reference_energy_above_the_crystal_meV_per_atom": 28.7, "reference_structure": {"space_group": "P6_122", "cell": {"a": 6.423, "c": 18.436}, "sites": [["Ga", "12c", 0.0069, 0.3142, 0.0269], ["S", "6a", 0.6528, 0, 0], ["S", "12c", 0.0338, 0.3473, 0.1546]]}}, "structure": {"cell": {"a": 6.476, "c": 18.141}, "sites": [["Ga", "6a", 0.0055, 0.3313, 0], ["Ga", "6a", 0.018, 0.3641, 0.6636], ["S", "6a", 0.0012, 0.3455, 0.8721], ["S", "6a", 0.0149, 0.3341, 0.5363], ["S", "6a", 0.0129, 0.6743, 0.7112]], "relaxed_in": "r²SCAN", "starting_structure": "a calculated one from the Materials Cloud three-dimensional crystals database, as copied in the data set Massive Atomic Diversity"}, "ground_state": {"method": "r²SCAN", "program": "dft", "energy_above_hull_meV_per_atom": 0, "magnetic_order": "none"}, "notes_on_the_results": {"notes": ["The path has a hump, 46% of the way from the crystal to the reference. It may be far smaller or absent on a better path, and another route could be easier. Without the hump, the barrier would be the reference's own height.", "The path has a gap at every point that was calculated."]}, "run_times": {"this_property": ["r²SCAN relaxation (30 atoms, 32 k-points, 14 steps): 3.5 min on 16 vCPUs (AMD EPYC).", "r²SCAN single point (30 atoms, 72 k-points): 28 s on 4 vCPUs (AMD EPYC).", "r²SCAN single point with band energies, 2 runs (30 atoms, 32 k-points): 27 s (bands at 11 k-points) and 70 s (bands at 40 k-points) on 16 vCPUs (Intel Xeon).", "r²SCAN single point with Berry-phase polarisation, 7 runs (30 atoms, 50 k-points): 3.6 to 5.2 min each on 4 vCPUs (Intel Xeon), summing to 34 min.", "Together these used 3.7 vCPU-hours."]}}